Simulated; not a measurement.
{"formula": "Sr2SiSe2S2", "space_group": "P2_1/m", "property": "Seebeck coefficient against doping and temperature", "of": {"carriers": "electrons"}, "method": {"name": "Boltzmann equation at a constant relaxation time, on r²SCAN's bands with spin–orbit coupling and without rVV10", "program": "The DFT code and BoltzTraP2 26.3.1", "known_error": "In our only tests with gaps over 1 eV in r²SCAN, on three oxides and TiCoSb, whose gaps reach 2.2 eV, it fell short of all 14 measured coefficients, typically by a third."}, "notes": ["BoltzTraP2 interpolated the bands from 429 k-points that symmetry leaves distinct, and misses further points near the edges by about 1 meV.", "Each mass is that of one parabolic band with as many electrons and the same conductivity or Seebeck coefficient.", "The values without an axis are for grains of all orientations side by side. In so low a symmetry the axes are the conductivity's principal ones, which are found anew at each doping and temperature.", "While one sign of carrier conducts, the coefficient depends on how the relaxation time changes with energy, and not on its length. The second set of values has scattering in proportion to the density of states, which in doped crystals missed measurements by more, nearly always falling short, and sometimes had the wrong sign.", "Doping only moves the Fermi level in the static crystal's bands, which is crude at 10²¹ per cm³. Phonon drag and polarons are left out, and whether the crystal can be so doped or so heated isn't calculated.", "The remaining notes are on the crystal's structure and ground state.", "The gap in r²SCAN+rVV10 is typically 20 to 30% too narrow, by our tests."], "structure": {"cell": {"a": 6.635, "b": 6.933, "c": 8.359, "beta": 108.62}, "sites": [["Sr", "2e", 0.2057, 0.25, 0.4212], ["Sr", "2e", 0.2829, 0.25, 0.9507], ["Si", "2e", 0.724, 0.25, 0.7961], ["Se", "4f", 0.5022, 0.0039, 0.2685], ["S", "2e", 0.8919, 0.25, 0.0586], ["S", "2e", 0.9197, 0.25, 0.6383]], "relaxed_in": "r²SCAN+rVV10", "starting_structure": "a calculated one, made by putting other elements into a structure from the Materials Project or the Crystallography Open Database and relaxing it with the learned potential PET-OMat"}, "values": {"net_doping_per_cm3": [1e+18, 1e+19, 1e+20, 1e+21], "seebeck_coefficient_microvolt_per_K": {"300 K": [-511, -314, -132, -52], "600 K": [-599, -402, -212, -89], "900 K": [-662, -465, -272, -120]}, "seebeck_coefficient_with_scattering_by_density_of_states_microvolt_per_K": {"300 K": [-475, -279, -103, 0], "600 K": [-549, -352, -159, -18], "900 K": [-594, -396, -201, -43]}, "seebeck_coefficient_by_axis_microvolt_per_K": {"best conducting": {"300 K": [-504, -307, -124, -61], "600 K": [-584, -387, -196, -77], "900 K": [-644, -446, -254, -110]}, "second": {"300 K": [-518, -322, -140, -40], "600 K": [-616, -419, -230, -98], "900 K": [-681, -483, -290, -126]}, "third": {"300 K": [-529, -331, -144, -57], "600 K": [-617, -419, -228, -97], "900 K": [-680, -483, -289, -128]}}, "conductivity_over_relaxation_time_1e18_per_ohm_m_s": {"300 K": [0.033, 0.33, 3.3, 27], "600 K": [0.032, 0.32, 3.1, 26], "900 K": [0.03, 0.3, 2.9, 25]}, "conductivity_over_relaxation_time_by_axis_1e18_per_ohm_m_s": {"best conducting": {"300 K": [0.058, 0.58, 5.6, 34], "600 K": [0.052, 0.52, 4.9, 33], "900 K": [0.044, 0.44, 4.2, 31]}, "second": {"300 K": [0.029, 0.29, 3.0, 33], "600 K": [0.03, 0.3, 3.1, 32], "900 K": [0.031, 0.31, 3.1, 30]}, "third": {"300 K": [0.013, 0.13, 1.4, 15], "600 K": [0.014, 0.14, 1.4, 14], "900 K": [0.014, 0.14, 1.4, 13]}}, "fermi_level_above_the_conduction_band_bottom_eV": {"300 K": [-0.09, -0.03, 0.05, 0.28], "600 K": [-0.24, -0.12, 0.02, 0.26], "900 K": [-0.4, -0.23, -0.03, 0.23]}, "conductivity_mass_in_electron_masses": {"300 K": [0.85, 0.85, 0.85, 1.0], "600 K": [0.88, 0.88, 0.9, 1.1], "900 K": [0.95, 0.95, 0.97, 1.1]}, "seebeck_mass_in_electron_masses": {"300 K": [1.1, 1.1, 1.1, 1.7], "600 K": [1.1, 1.1, 1.1, 1.6], "900 K": [1.2, 1.2, 1.3, 1.5]}, "highest_power_factor_over_relaxation_time_1e10_W_per_m_K2_s": {"300 K": 7.3, "600 K": 21, "900 K": 36}, "doping_at_that_power_factor_per_cm3": {"300 K": 1e+21, "600 K": 1e+21, "900 K": 9e+20}, "seebeck_coefficient_at_that_power_factor_microvolt_per_K": {"300 K": -52, "600 K": -89, "900 K": -124}, "with_a_coefficient_of_at_least_100_microvolt_per_K": {"highest_power_factor_over_relaxation_time_1e10_W_per_m_K2_s": {"300 K": 5.7, "600 K": 20}, "doping_at_that_power_factor_per_cm3": {"300 K": 8e+19, "600 K": 7e+20}, "seebeck_coefficient_at_that_power_factor_microvolt_per_K": {"300 K": -145, "600 K": -101}}, "gap_of_these_bands_eV": 3.01}, "ground_state": {"method": "r²SCAN+rVV10", "program": "dft", "energy_above_hull_meV_per_atom": 43, "magnetic_order": "none"}, "notes_on_the_results": {"notes": ["The bands have a gap of 3.01 eV, against a gap of 3.02 eV without spin–orbit coupling.", "Within 0.3 eV of their bottom, the conduction bands have minima at the zone-boundary point k = (0.5, 0, 0) (one valley) and at a point near k = (0.35, 0, 0.04) (2 valleys, 0.24 eV higher). Here k is in the reciprocal axes of the conventional cell. Valleys with a barrier of under 15 meV between them count as one.", "The highest power factor is sought among the dopings of 10¹⁷ to 10²¹ per cm³ that give the coefficient the carriers' own sign, and leave the Fermi level within 0.5 eV of the gap. At 300 and 600 K it is still rising at one of those limits. At 300 and 600 K its coefficient is under 100 μV/K in size, so the carriers' own conduction of heat would leave a poor thermoelectric.", "The remaining notes are on the crystal's structure and ground state.", "The crystal lies 43 meV per atom above another structure of this formula, one built by analogy with a form of Ba₂SiSe₂S₂, in space group P2_1/m too but with its atoms arranged differently."]}, "run_times": {"this_property": ["r²SCAN single point (14 atoms, 24 k-points): 6 s on 4 vCPUs (AMD EPYC).", "r²SCAN single point (14 atoms, 120 k-points): 8 s on 16 vCPUs (AMD EPYC).", "r²SCAN single point with band energies, 2 runs (14 atoms, 24 k-points): 10 s (bands at 47 k-points) and 14 s (bands at 86 k-points) on 16 vCPUs (AMD EPYC).", "r²SCAN single point with band energies, 2 runs (14 atoms, 24 k-points): 13 s (bands at 20 k-points) and 13 s (bands at 10 k-points) on 4 vCPUs (AMD EPYC).", "r²SCAN+SOC single point with band energies, 3 runs (14 atoms, 24 k-points): from 36 s (bands at 39 k-points) to 2.9 min (bands at 171 k-points) on 16 vCPUs (Intel Xeon), summing to 5.3 min.", "BoltzTraP2, band interpolation and Boltzmann transport (14 atoms, 15 bands, 429 irreducible k-points): 5 s on 4 vCPUs (AMD EPYC).", "BoltzTraP2, band interpolation and search for valleys (14 atoms, 15 bands, 429 irreducible k-points): 3 s on 4 vCPUs (AMD EPYC).", "Together these used 95 vCPU-minutes."]}}